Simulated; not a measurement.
{"formula": "Ba2MnScS5", "space_group": "Cmc2_1", "property": "effective masses", "method": {"name": "r²SCAN+rVV10 without spin–orbit coupling or phonons, as the bare bands' conductivity masses, averaged over each edge's carriers at 300 K", "program": "The DFT code and BoltzTraP2 26.3.1", "known_error": "We have no test on magnets or on bands as narrow as its holes', whose masses depend strongly on the functional, and whose real carriers often hop as small polarons."}, "notes": ["A carrier's mass is the harmonic mean over directions.", "The distance to the next band is the least at one k-point, among the states within 0.1 eV of the edge.", "The masses are averaged over magnetic domains.", "The moments are held in their order, which a real crystal may have lost at 300 K. Another order, even of nearly the same energy, can halve or double a heavy mass.", "The remaining notes are on the crystal's structure and ground state.", "Without a U, the gap in r²SCAN+rVV10 of a compound with moments on an open d shell can be several times too narrow.", "r²SCAN+rVV10 can choose the wrong magnetic order, or give one to a crystal that really has none."], "caution": "Some of these results are doubtful; see the notes after them.", "structure": {"cell": {"a": 4.081, "b": 17.463, "c": 12.451}, "sites": [["Ba", "4a", 0, 0.1255, 0], ["Ba", "4a", 0, 0.1276, 0.3622], ["Mn", "4a", 0, 0.4394, 0.2486], ["Sc", "4a", 0, 0.2004, 0.6684], ["S", "4a", 0, 0.0382, 0.6701], ["S", "4a", 0, 0.3085, 0.0388], ["S", "4a", 0, 0.3123, 0.3121], ["S", "4a", 0, 0.3396, 0.6799], ["S", "4a", 0, 0.4964, 0.4075]], "relaxed_in": "r²SCAN+rVV10", "starting_structure": "a calculated one from the Alexandria database"}, "values": {"electron_mass_mₑ": 2.8, "electron_masses_by_direction_mₑ": {"along c": 1.9, "along a": 3.0, "along b": 4.9}, "electron_density_of_states_mass_mₑ": 3.9, "effective_density_of_conduction_states_at_300_K_per_cm3": 2e+20, "distance_to_the_next_conduction_band_of_its_spin_eV": 0.05, "hole_mass_mₑ": 4.7, "hole_masses_by_direction_mₑ": {"along a": 1.9, "along c": 15, "along b": 26}, "hole_density_of_states_mass_mₑ": 5.4, "effective_density_of_valence_states_at_300_K_per_cm3": 3.1e+20, "distance_to_the_next_valence_band_of_its_spin_eV": 0.0}, "ground_state": {"method": "r²SCAN+rVV10", "program": "dft", "energy_above_hull_meV_per_atom": 63, "magnetic_order": "antiferromagnetic"}, "notes_on_the_results": {"notes": ["The gap of these bands, 0.31 eV, is well under HSE06's, 0.96, but HSE06 can overstate the gaps of such compounds, so either may be the nearer.", "The real crystal may be a metal, without these band edges.", "The magnetic cell is twice as large as the crystal's primitive cell. That folds the bands, so the next band can be the same one, brought from another wavevector."]}, "run_times": {"this_property": ["r²SCAN+rVV10 single point with band energies, 8 runs (36 atoms, 96 k-points, spin-polarised): from 89 s (bands at 1 k-point) to 8.8 min (bands at 262 k-points) on 16 vCPUs (AMD EPYC), summing to 44 min.", "BoltzTraP2, band interpolation and Boltzmann transport (36 atoms, 12 bands, 418 irreducible k-points): 4 s on 4 vCPUs (AMD EPYC).", "Together these used 12 vCPU-hours."]}}